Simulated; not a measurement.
{"title": "A matched pair for the selective deposition of Ru: Ru(PhEt)(Et-chd), with SiMe₃(NMe₂) as the inhibitor, on TiN(100) and on SiO₂", "precursor": "Ru(PhEt)(Et-chd) [(1-ethyl-1,4-cyclohexadiene)(ethylbenzene)ruthenium]", "inhibitor": "SiMe₃(NMe₂) [(dimethylamino)trimethylsilane]", "co-reactant": "H₂ [hydrogen]", "series": ["Selective deposition: each precursor, after SiMe₃(NMe₂) [(dimethylamino)trimethylsilane], on two surfaces. The first is bare TiN(100), and the second is amorphous SiO₂ with 4.1 OH per nm²", "Selective deposition: Ru(PhEt)(Et-chd) [(1-ethyl-1,4-cyclohexadiene)(ethylbenzene)ruthenium], after each inhibitor, on two surfaces. The first is bare TiN(100), and the second is amorphous SiO₂ with 4.1 OH per nm²"], "method": "Plane-wave PAW DFT, on periodic slabs. Learned potentials quenched any glass and proposed the poses and paths, and r²SCAN+rVV10 refined the lowest, so it gives the structures, bond lengths and charges. The other functionals' energies are single points on those structures, with hybrids only where the slab has a gap. A lower pose or path may exist, and only a few sorts of first reaction were searched. On a layer those were up to three sorts at what is left of the surface, and one attack on the inhibitor.", "known_errors": "Such calculations failed our test of whether they predict a measured selectivity. A kinetic rule, which we fixed beforehand, turned their energies into a call of growth on one surface, on the other, or with no selectivity. It was right for 22 of 50 published cases (44%), where always saying “no selectivity” is right for 25. Of the 25 selective cases it got 6 and had 3 backwards, and it called 9 of the other 25 selective. Where all the functionals agreed it was right for 19 of 38. On 24 further cases it got 11, as does that same guess. This tests the slabs, the energies and that rule together, and says nothing of any one energy's accuracy. The simpler comparisons of rates that are given here weren't tested themselves, and neither they nor the methods' agreement should be read as a forecast of whether or where a film grows. Each surface is one small, ideal patch, which is taken to stay as it is. A rate is that of the most reactive site that was found, however scarce, so a face with few such sites can seem as reactive as one with many. Steps, grain boundaries, dirt, later reactions, the precursor's decomposition in the gas and the growth of nuclei are left out, so a ratio of first steps' rates isn't a film's selectivity. This method's transition states missed our check against measurements: r²SCAN+rVV10 put 18 of 19, mostly of small molecules on silicon and metals, lower against the gas than experiments do, and was off by 0.38 eV on average (76% of their mean size, or 3.7 decades in a rate at 250 °C), and rev-vdW-DF2 by 0.30 eV (59%). A second check judged r²SCAN+rVV10's mean errors by pass marks that we fixed beforehand. Its measurements are mostly of small molecules, and its desorptions mostly of weakly bound ones, near 200 K. The 55 free-energy barriers to desorption from metals were 22% off, mostly too high, which passes, but is no better than guessing one value for all (rev-vdW-DF2 was 30% off, mostly too low, and misses). Without Au and Ag r²SCAN+rVV10's error is 32%, which would miss. The 31 on bare oxides and graphite were 18% off, which passes (rev-vdW-DF2 was 29% off, and misses). The 20 prefactors of desorption were 1.5 decades off, mostly too high, which only just passes, but is no better than guessing one value for all. The 16 free-energy barriers to a first reaction on metals were 26% off, mostly too low, which misses (rev-vdW-DF2 was 26% off, mostly too low, and misses). The 14 free-energy barriers to a layer's decomposition on metals were 51% off, mostly too high, which misses, and is no better than guessing one value for all (rev-vdW-DF2 was 50% off, and misses). The worst was four times too high, in a perfect layer that left its fragments no free site, and 3 more layers gave no value. The 10 chances that a precursor reacts at a collision were 4.2 decades off, too high in 8, which misses, and is no better than guessing one value for all (rev-vdW-DF2 was 4.0 decades off, too high in 8, and misses). About half of those references are our estimates from the dose that saturates a face, whereas the calculation is for its best site. The 12 chances that H₂ or CH₄ reacts at a collision with a metal were 1.6 decades off, too high in 12, which passes (rev-vdW-DF2 was 1.0 decades off, too high in 10, and passes). The 43 full layers' densities were 27% off, which misses. On metals the outcome was right for 42 of 43 molecules that react on heating, and 18 of 27 that leave whole, which misses. Another 5 of its slowest cases hadn't ended. No rate was checked for a precursor of Mo, Ru or Hf, on a native oxide, or for any precursor on a layer. The SiO₂ slab isn't in its lowest form. The values here count from the slab as it was prepared, unless they say otherwise.", "definitions": "Energies are electronic ones, in eV, with no zero-point term. A binding energy, a top and a reaction energy count from the surface and the molecule apart, and are negative where they lie lower. A reaction's top is its highest saddle, or what stands in for one, and its products may lie higher still. Its barrier is that top above the whole molecule's bound state, as it's given. No barrier was searched between that state and the gas or a path's start, so the desorption barrier is taken as the binding's size. A reaction's values are those of the site where its path was followed, and its product may lie lower at another. A table of the fastest reaction's rates takes each method's own fastest at each temperature. But on a layer each reaction's way in from the gas was followed too, and gives the top where it's the harder step. A layer's loss counts from the intact layer, with any co-reactant apart. It's that of one of the better-held molecules, so a weaker one may go sooner, and the last ones later. A method that has no value for it is given r²SCAN+rVV10's in the fates. Those and the uptakes are a freshly dosed layer's, before any co-reactant. A star marks what is bound to the surface, and ·H a molecule or ligand that has taken up a hydrogen.", "rates": {"about": "Rates are by transition-state theory, from each named method's energies on r²SCAN+rVV10's structures, with a value for each temperature. The spread is the range of the methods' logarithms. rev-vdW-DF2 and optB88-vdW are close kin, so their agreement shows little. Gases are ideal, with their translation, rigid rotation, symmetry number and spin. Calculated vibrations are r²SCAN+rVV10's harmonic ones, of the whole molecule and of the surface's light atoms that it engages. A small imaginary one counts as real, and any under 50 cm⁻¹ is raised to that. Estimated vibrations come from a rule of ours, which turns a gas's rigid motions into soft vibrations and is fitted to calculated ones, so their prefactors are only typical ones. On 919 calculated states, most of them outside that fit, it misses the free energy's thermal part by 12% on average (about 13-fold in a rate at 280 °C), and by far more with bulky ligands, so it's shifted to match a like calculated state where there is one. For a bulky precursor that is bonded or reacting on an insulator's layer, that shift instead comes from fits of ours to how tightly its structure is held, made on about 4,000 calculated states. With each face left out in turn, they miss those states' thermal part by 5% on average (about threefold in a rate at 250 °C). They're less sure in the most crowded states, and at a top that is no saddle. Every site is taken to cover 0.2 nm², to match the calculated one, to ignore its neighbours and to trap each molecule that strikes it while it's empty. Desorption follows from that by detailed balance. “At once” marks a constant over kT/h, about 10¹³ s⁻¹, where this theory fails and no spread is given. A reaction's rate is how fast an unreacted site is converted for good, if that were its only reaction. A product can fall back until its by-product leaves, or until a further step uses it up, which is assumed to take a second. Only the time that a site spends unreacted is counted, so a rate can exceed that step's. A layer's group that leaves as a molecule counts as lost only once it's in the gas. An H atom that splits off an arriving molecule on a metal is assumed not to return. The rate includes the wait for a molecule, so it can't exceed the collisions, and methods that all reach that limit may still differ on the barrier. Tunnelling, other conformers and a weakly bound molecule's free gliding are left out, so the spread isn't the whole error. These are single steps on an ideal face, and not rates of growth.", "celsius": [150, 250, 350], "pressures_Pa": {"precursor": 10, "inhibitor": 100, "co-reactant": 100}}, "surfaces": {"TiN(100)": {"is": "bare TiN(100)", "work_function_eV": {"r²SCAN+rVV10": 2.79}}, "SiO₂": {"is": "amorphous SiO₂ with 4.1 OH per nm²", "note": "This is one patch of 1.5 nm² of one glass, whose sites differ from each other and from other patches'. It has strained small rings, and hollows about 5 Å deep.", "its_form_here": "These are the values of another form of the surface, 0.02 eV below the prepared one in r²SCAN+rVV10, to which it relaxed once a molecule was taken off.", "slab's_band_edges_from_the_vacuum_eV": {"r²SCAN+rVV10": {"highest_filled": -7.92, "lowest_empty": -1.73}, "HSE06-D3(BJ)": {"highest_filled": -8.86, "lowest_empty": -1.54}}}}, "precursor_on_the_clean_surfaces": {"TiN(100)": {"cell": "1.16 nm², 104 atoms before the gas, 3×3 k-points and 510 eV", "doubts": ["Some of these results are doubtful; see the notes after them."], "whole_molecule": {"shortest_distances_Å": {"its H to the face's Ti": 2.38}, "its_most_stretched_bond": "Ru–C, by 4%", "bader_charge_of_the_bound_molecule_e": -0.11, "binding_energy_eV": {"r²SCAN+rVV10": -1.24, "optB88-vdW": -1.31}, "vibrations": "calculated", "desorption": {"log10_prefactor_per_second_at_250_C": 18.2, "log10_rate_constant_per_second": {"r²SCAN+rVV10": [4.2, 6.9, 8.7], "rev-vdW-DF2": [7.0, 9.2, 10.6], "optB88-vdW": [3.4, 6.2, 8.1], "spread": [3.6, 3.0, 2.5]}}}, "fastest_reaction_by_r²SCAN+rVV10_at_250_C": {"equation": "Ru(PhEt)(Et-chd) → Ru(PhEt)* + Et-chd*", "doubts": ["Some of these results are doubtful; see the notes after them."], "sort": "scission of its Ru–Et-chd bond", "lengths_at_its_top_Å": {"Ru–C, parting": 2.12}, "bader_charge_of_the_gas's_atoms_at_its_end_e": -0.46, "barrier_eV": {"r²SCAN+rVV10": 1.35, "rev-vdW-DF2": 1.4, "optB88-vdW": 1.29, "spread": "0.11 eV (8%)"}, "top_eV": {"r²SCAN+rVV10": 0.11, "rev-vdW-DF2": 0.39, "optB88-vdW": -0.02, "spread": "0.41 eV (373%)"}, "reaction_energy_eV": {"r²SCAN+rVV10": -2.43, "rev-vdW-DF2": -2.07, "optB88-vdW": -2.49, "spread": "0.42 eV (17%)"}, "vibrations": "calculated", "log10_prefactor_per_second_at_250_C": 13.0, "notes_on_the_results": {"doubts": ["Another proposed path, which might be lower, came to nothing in DFT.", "Its saddle is very loose, or another motion's.", "On its path the molecule comes near its periodic image, so the values include that contact.", "Its reaction energy is that of a lower form of the product, to which no way was calculated."]}}, "log10_rate_of_the_fastest_reaction_per_site_per_second": {"r²SCAN+rVV10": [-3.4, -2.8, -2.5], "rev-vdW-DF2": [-6.5, -5.5, -4.8], "optB88-vdW": [-2.4, -1.5, -1.5], "spread": [4.0, 3.3]}, "other_reactions": [{"equation": "Ru(PhEt)(Et-chd) → Ru(Et-chd)* + PhEt*", "notes_on_the_results": {"doubts": ["No path was found."]}}], "notes_on_the_results": {"doubts": ["The bound molecule comes within 2.4 Å of its periodic image, so its energy includes that contact.", "The lowest pose, at -1.90 eV in r²SCAN+rVV10, has one of the molecule's own bonds open. It isn't taken as the bound molecule, as a reaction's path opens such a bond on its way. That can be easy, and a molecule that settles in that pose is held more firmly, and may face higher barriers, than is given.", "No result was reached for scission of its Ru–PhEt bond, which might be fast."]}}}, "inhibitor_on_the_clean_surfaces": {"TiN(100)": {"cell": "1.16 nm², 104 atoms before the gas, 3×3 k-points and 510 eV", "whole_molecule": {"shortest_distances_Å": {"its N to the face's Ti": 2.53}, "its_most_stretched_bond": "Si–N, by 3%", "bader_charge_of_the_bound_molecule_e": -0.07, "binding_energy_eV": {"r²SCAN+rVV10": -1.21, "rev-vdW-DF2": -0.98, "optB88-vdW": -1.16, "spread": "0.23 eV (19%)"}, "vibrations": "calculated", "desorption": {"log10_prefactor_per_second_at_250_C": 19.3, "log10_rate_constant_per_second": {"r²SCAN+rVV10": [6.1, 8.7, 10.4], "rev-vdW-DF2": [8.9, 10.9, 12.2], "optB88-vdW": [6.8, 9.2, 10.8], "spread": [2.8, 2.2, 1.8]}}}, "fastest_reaction_by_r²SCAN+rVV10_at_250_C": {"equation": "SiMe₃(NMe₂) → C₅H₁₄NSi* + H*, by C–H scission, on the face's metal atoms", "doubts": ["Some of these results are doubtful; see the notes after them."], "sort": "scission of one of its C–H bonds on the face's metal atoms", "lengths_at_its_top_Å": {"C–H, parting": 1.67}, "barrier_eV": {"r²SCAN+rVV10": 1.55, "rev-vdW-DF2": 1.55, "optB88-vdW": 1.56, "spread": "0.01 eV (1%)"}, "top_eV": {"r²SCAN+rVV10": 0.33, "rev-vdW-DF2": 0.57, "optB88-vdW": 0.41, "spread": "0.24 eV (73%)"}, "vibrations": "calculated", "log10_prefactor_per_second_at_250_C": 12.3, "notes_on_the_results": {"doubts": ["By r²SCAN+rVV10 at 250 °C its H could return within a second, so its rate holds only if that H is carried off."]}}, "log10_rate_of_the_fastest_reaction_per_site_per_second": {"r²SCAN+rVV10": [-4.5, -4.0], "rev-vdW-DF2": [-7.8, -6.7, -5.9], "optB88-vdW": [-5.9, -4.6]}, "other_reactions": [{"equation": "SiMe₃(NMe₂) → C₅H₁₄NSi* + H*, by C–H scission, with the H going to the face's N", "notes_on_the_results": {"doubts": ["At 250 °C its product mostly falls back."]}}, {"equation": "SiMe₃(NMe₂) → SiMe₃* + NMe₂*", "r²SCAN+rVV10": {"top_eV": 0.04}, "notes_on_the_results": {"doubts": ["At 250 °C its product mostly falls back."]}}]}, "SiO₂": {"cell": "1.45 nm², 101 atoms before the gas, 1×1 k-points and 540 eV", "whole_molecule": {"shortest_distances_Å": {"its N to the face's H": 1.61}, "its_most_stretched_bond": "Si–N, by 3%", "bader_charge_of_the_bound_molecule_e": 0.12, "binding_energy_eV": {"r²SCAN+rVV10": -1.08, "rev-vdW-DF2": -1.06, "optB88-vdW": -1.3, "HSE06-D3(BJ)": -1.18, "ωB97M-V": -1.06, "spread": "0.24 eV (22%)"}, "vibrations": "calculated", "desorption": {"log10_prefactor_per_second_at_250_C": 18.4, "log10_rate_constant_per_second": {"r²SCAN+rVV10": [6.5, 8.8, 10.3], "rev-vdW-DF2": [6.8, 9.0, 10.5], "optB88-vdW": [4.0, 6.7, 8.6], "HSE06-D3(BJ)": [5.4, 7.9, 9.6], "ωB97M-V": [6.9, 9.1, 10.6], "spread": [2.9, 2.4, 2.0]}}}, "fastest_reaction_by_r²SCAN+rVV10_at_250_C": {"equation": "O–H* + SiMe₃(NMe₂) → O–SiMe₃* + HNMe₂", "doubts": ["Some of these results are doubtful; see the notes after them."], "sort": "exchange of its NMe₂ with the face's O–H", "lengths_at_its_top_Å": {"O–H, parting": 2.16, "H–N, forming": 1.02, "Si–O, forming": 1.93}, "barrier_eV": {"r²SCAN+rVV10": 0.45, "rev-vdW-DF2": 0.48, "optB88-vdW": 0.43, "HSE06-D3(BJ)": 0.54, "ωB97M-V": 0.38, "spread": "0.16 eV (36%)"}, "top_eV": {"r²SCAN+rVV10": -0.64, "rev-vdW-DF2": -0.59, "optB88-vdW": -0.87, "HSE06-D3(BJ)": -0.64, "ωB97M-V": -0.68, "spread": "0.28 eV (44%)"}, "reaction_energy_with_the_by_product_in_the_gas_eV": {"r²SCAN+rVV10": -0.99, "rev-vdW-DF2": -0.92, "optB88-vdW": -1.02, "ωB97M-V": -1.0}, "desorption_barrier_of_the_by_product_eV": {"r²SCAN+rVV10": 0.51, "rev-vdW-DF2": 0.47, "optB88-vdW": 0.66, "HSE06-D3(BJ)": 0.54, "ωB97M-V": 0.54, "spread": "0.19 eV (37%)"}, "vibrations": "calculated", "log10_prefactor_per_second_at_250_C": 12.1, "notes_on_the_results": {"doubts": ["An approximate top stands in for its transition state, so its rate is rough.", "Its top is a saddle that a separate search of ours found, and wasn't converged again here."]}}, "log10_rate_of_the_fastest_reaction_per_site_per_second": {"r²SCAN+rVV10": [4.4, 3.3, 2.6], "rev-vdW-DF2": [3.8, 2.8, 2.2], "optB88-vdW": [5.2, 5.1, 4.4], "HSE06-D3(BJ)": [3.3, 2.6], "ωB97M-V": [4.8, 3.7, 2.9]}}}, "inhibitor_layers": {"TiN(100)": {"form": "a layer of SiC₅H₁₄N from SiMe₃(NMe₂), held by C–Ti and N–Ti bonds (SiMe₃(NMe₂) → SiC₅H₁₄N* + ½ H₂)", "doubts": ["Some of these results are doubtful; see the notes after them."], "molecules_in_the_cell": 4, "molecules_per_nm2": 2.2, "height_Å": 5.5, "bonds_to_the_face": {"C–Ti": {"for_each_molecule": 1.0, "mean_Å": 2.22}, "N–Ti": {"for_each_molecule": 1.0, "mean_Å": 2.41}}, "share_of_the_face_hidden_from_above": 0.92, "widest_opening_from_above_Å": 1.5, "widest_opening_with_one_missing_Å": 5.3, "energy_of_adding_the_first_eV": {"r²SCAN+rVV10": -0.99, "rev-vdW-DF2": -0.67, "optB88-vdW": -0.88, "spread": "0.32 eV (32%)"}, "notes_on_the_results": {"doubts": ["By r²SCAN+rVV10 this form wouldn't be taken up in 100 s at 100 Pa and then stay for a second, between 100 and 300 °C, so the layer may not form.", "The program warned of the cell with 1 molecule (density in vacuum).", "The program warned of the cell with 2 molecules (density in vacuum).", "The program warned of the cell with 3 molecules (density in vacuum).", "The program warned of the cell with 4 molecules (density in vacuum).", "The program warned of the cell with 5 molecules (density in vacuum).", "The program warned of the layer with a hole (density in vacuum)."]}}, "SiO₂": {"form": "a layer of SiC₃H₉ from SiMe₃(NMe₂), held by Si–O bonds, in place of some of the face's H (SiMe₃(NMe₂) + H* → SiC₃H₉* + C₂H₇N)", "molecules_in_the_cell": 4, "molecules_per_nm2": 2.8, "height_Å": 3.1, "bonds_to_the_face": {"Si–O": {"for_each_molecule": 1.0, "mean_Å": 1.67}}, "share_of_the_face_hidden_from_above": 0.79, "widest_opening_from_above_Å": 3.2, "widest_opening_with_one_missing_Å": 5.1, "face's_protons_left_in_the_cell": {"O–H": 2}, "energy_of_adding_the_first_eV": {"r²SCAN+rVV10": -1.06, "rev-vdW-DF2": -0.97, "optB88-vdW": -1.11, "HSE06-D3(BJ)": -1.12, "ωB97M-V": -1.06, "spread": "0.15 eV (14%)"}, "loss_by_heat": {"equation": "C₃H₉OSi* + H* → C₃H₁₀OSi", "doubts": ["Some of these results are doubtful; see the notes after them."], "top_eV": {"r²SCAN+rVV10": 1.49, "rev-vdW-DF2": 1.39, "optB88-vdW": 1.46, "HSE06-D3(BJ)": 1.59, "ωB97M-V": 1.52, "spread": "0.20 eV (13%)"}, "reaction_energy_with_the_by_product_in_the_gas_eV": {"r²SCAN+rVV10": 2.16, "rev-vdW-DF2": 1.95, "optB88-vdW": 2.21, "HSE06-D3(BJ)": 2.31, "ωB97M-V": 2.17, "spread": "0.36 eV (17%)"}, "vibrations": "calculated and estimated", "log10_rate_per_molecule_per_second": {"r²SCAN+rVV10": [-5.6, -1.4], "rev-vdW-DF2": [-3.7, -0.4, 1.9], "optB88-vdW": [-6.0, -1.5, 1.2], "HSE06-D3(BJ)": [-7.2, -2.5, 0.2], "ωB97M-V": [-5.7, -1.7, 0.8]}, "notes_on_the_results": {"doubts": ["Its top has no imaginary vibration among the atoms that were moved, so it's very flat, or needs more of the face to move.", "A path with a saddle 0.28 eV lower was passed over, for its poorer product or its other stages.", "The step C₃H₉OSi* + H* → C₃H₁₀OSi uses up a cell's 2 remaining acidic H, so by itself it can take at most 2 of its 4 molecules, and only thins the layer.", "The layer is crowded, in that its weakest molecule gains 0.4 eV less than a lone one in r²SCAN+rVV10. Any one molecule's loss can relieve that, so a fast loss may only thin the layer."]}}, "loss_by_H₂": {"equation": "C₃H₉Si* + H₂ → C₃H₁₀Si + H*", "doubts": ["Some of these results are doubtful; see the notes after them."], "top_eV": {"r²SCAN+rVV10": 2.46, "rev-vdW-DF2": 2.38, "optB88-vdW": 2.44, "HSE06-D3(BJ)": 2.45, "ωB97M-V": 2.59, "spread": "0.21 eV (9%)"}, "reaction_energy_with_the_by_product_in_the_gas_eV": {"rev-vdW-DF2": 1.13, "optB88-vdW": 1.4, "HSE06-D3(BJ)": 1.21, "ωB97M-V": 1.29}, "vibrations": "calculated", "log10_rate_per_molecule_per_second": {"rev-vdW-DF2": [-24.9, -19.4, -15.7], "optB88-vdW": [-25.6, -20.0, -16.1], "HSE06-D3(BJ)": [-25.7, -16.2], "ωB97M-V": [-27.4, -21.4, -17.4]}, "notes_on_the_results": {"doubts": ["The layer is crowded, in that its weakest molecule gains 0.4 eV less than a lone one in r²SCAN+rVV10. Any one molecule's loss can relieve that, so a fast loss may only thin the layer."]}}}}, "precursor_on_a_full_layer": {"TiN(100)": "It wasn't calculated, since this layer isn't shown to stay at any of these temperatures, by any of the methods.", "SiO₂": {"note": "These take the layer as given, though r²SCAN+rVV10 doesn't show it to stay at 350 °C.", "cell": "1.45 nm², with 149 atoms in the slab and its layer, 1×1 k-points and a cutoff of 540 eV", "not_searched": ["No attack on the inhibitor was searched, since none of the usual sorts suits it and this precursor.", "The clean face's reaction O–H* + Ru(PhEt)(Et-chd) → O–Ru(Et-chd)(PhEt·H)* wasn't searched here."], "whole_molecule": {"shortest_distances_Å": {"its H to the face's O": 2.52}, "height_of_its_Ru_above_the_undisturbed_layer's_highest_heavy_atom_Å": 1.8, "bader_charge_of_the_bound_molecule_e": 0.0, "binding_energy_eV": {"r²SCAN+rVV10": -0.75, "rev-vdW-DF2": -0.66, "HSE06-D3(BJ)": -0.79, "ωB97M-V": -0.89}, "vibrations": "estimated", "desorption": {"log10_prefactor_per_second_at_250_C": 19.1, "log10_rate_constant_per_second": {"r²SCAN+rVV10": [11.4, 12.9, "at once"], "rev-vdW-DF2": [12.6, "at once", "at once"], "optB88-vdW": [8.4, 10.5, 11.8], "HSE06-D3(BJ)": [11.0, "at once"], "ωB97M-V": [9.8, 11.6, 12.8]}}}, "fastest_reaction_by_r²SCAN+rVV10_at_250_C": {"doubts": ["Its way in between the inhibitors wasn't followed all the way from the gas, and may have a higher point.", "Some of these results are doubtful; see the notes after them."], "sort": "loss of its Et-chd to the gas", "lengths_at_its_top_Å": {"Ru–C, parting": 4.41, "Ru–O, forming": 2.02}, "barrier_eV": {"rev-vdW-DF2": 4.33, "optB88-vdW": 4.06, "HSE06-D3(BJ)": 4.06, "ωB97M-V": 3.84}, "top_eV": {"rev-vdW-DF2": 3.67, "optB88-vdW": 3.06, "HSE06-D3(BJ)": 3.26, "ωB97M-V": 2.95}, "reaction_energy_with_the_by_product_in_the_gas_eV": {"r²SCAN+rVV10": 1.66, "rev-vdW-DF2": 1.81, "optB88-vdW": 1.45, "HSE06-D3(BJ)": 1.65, "ωB97M-V": 1.41, "spread": "0.40 eV (24%)"}, "vibrations": "estimated", "log10_prefactor_per_second_at_250_C": 12.8, "notes_on_the_results": {"doubts": ["A constrained structure stands in for its transition state, so its rate is rough.", "Its top is a structure with its bonds held at the far end of the learned potential's path, which was still rising there.", "A bond is held shorter in its top than in its product, which may raise that top.", "The path was still rising at its top, so the true one may be higher, unless that rise was only the springs' strain.", "In the learned potential its products didn't keep the equation's bonds while they lay together on the surface, so only their energy apart is given.", "Other bonds changed too, or an inhibitor was pushed up, and the energies include that."]}}, "log10_rate_of_the_fastest_reaction_per_site_per_second": {"rev-vdW-DF2": [-46.8, -38.6, -32.8], "optB88-vdW": [-39.6, -27.8], "HSE06-D3(BJ)": [-42.3, -34.7, -29.5], "ωB97M-V": [-38.6, -31.7, -27.0]}, "other_reactions": [{"equation": "O–H* + Ru(PhEt)(Et-chd) → O–Ru(PhEt)(Et-chd·H)*", "doubts": ["Its way in between the inhibitors wasn't followed all the way from the gas, and may have a higher point.", "Some of these results are doubtful; see the notes after them."], "r²SCAN+rVV10": {"reaction_energy_eV": 2.08}, "notes_on_the_results": {"doubts": ["At 250 °C its product mostly falls back.", "Its saddle wasn't followed down to the reactants and the products."]}}]}}, "precursor_on_a_layer_with_one_molecule_missing": {"TiN(100)": "It wasn't calculated, since this layer isn't shown to stay at any of these temperatures, by any of the methods.", "SiO₂": {"note": "These take the layer as given, though r²SCAN+rVV10 doesn't show it to stay at 350 °C.", "cell": "1.45 nm², with 137 atoms in the slab and its layer, 1×1 k-points and a cutoff of 540 eV", "not_searched": ["No attack on the inhibitor was searched, since none of the usual sorts suits it and this precursor.", "The clean face's reaction O–H* + Ru(PhEt)(Et-chd) → O–Ru(Et-chd)(PhEt·H)* wasn't searched here."], "whole_molecule": {"shortest_distances_Å": {"its H to the face's Si": 3.06}, "height_of_its_Ru_above_the_undisturbed_layer's_highest_heavy_atom_Å": 1.3, "bader_charge_of_the_bound_molecule_e": 0.0, "binding_energy_eV": {"r²SCAN+rVV10": -0.86, "rev-vdW-DF2": -0.78, "optB88-vdW": -1.15, "HSE06-D3(BJ)": -0.94, "ωB97M-V": -0.97, "spread": "0.37 eV (43%)"}, "vibrations": "estimated", "desorption": {"log10_prefactor_per_second_at_250_C": 19.1, "log10_rate_constant_per_second": {"r²SCAN+rVV10": [10.2, 11.9, 13.0], "rev-vdW-DF2": [11.2, 12.7, "at once"], "optB88-vdW": [6.7, 9.1, 10.7], "HSE06-D3(BJ)": [9.2, 11.1, 12.4], "ωB97M-V": [8.8, 10.8, 12.1], "spread": [4.5, 3.6, null]}}}, "fastest_reaction_by_r²SCAN+rVV10_at_250_C": {"equation": "O–H* + Ru(PhEt)(Et-chd) → O–Ru(PhEt)(Et-chd·H)*", "doubts": ["Some of these results are doubtful; see the notes after them."], "sort": "addition of the face's O–H to its Et-chd ligand and its Ru", "lengths_at_its_top_Å": {"O–H, parting": 1.7, "H–C, forming": 1.38, "Ru–O, forming": 3.27}, "reaction_energy_eV": {"r²SCAN+rVV10": -0.19, "rev-vdW-DF2": 0.03, "optB88-vdW": -0.47, "HSE06-D3(BJ)": -0.01, "ωB97M-V": -0.3, "spread": "0.50 eV (263%)"}, "vibrations": "estimated", "log10_prefactor_per_second_at_250_C": 12.7, "notes_on_the_results": {"doubts": ["By r²SCAN+rVV10 at 250 °C its product mostly falls back, so its rate rests on the assumed further step, and would be higher if that is quicker."]}}, "log10_rate_of_the_fastest_reaction_per_site_per_second": {"r²SCAN+rVV10": [-15.1, -15.3, -15.4], "rev-vdW-DF2": [-17.8, -17.4, -17.2], "optB88-vdW": [-11.8, -12.6, -13.1], "HSE06-D3(BJ)": [-17.3, -17.1], "ωB97M-V": [-13.8, -14.2, -14.5]}}}, "comparison": {"about": "These are calculated steps on ideal slabs, and no forecast of whether or where a film grows, even where the methods agree. A rule that we built on such steps called 22 of 50 published cases of selective deposition rightly (44%), where always saying “no selectivity” gets 25. What follows comes from the same states as the rates above. The precursor's uptake is how often an empty site gains it for at least a second. Where the bound molecule stays that long, every collision is assumed to count, less any that a calculated saddle before that state turns back. Otherwise it's the collisions times the chance of its likeliest reaction that leaves its central atom there. It has a range where a product can fall back or carry that atom off, or where the whole molecule, if it ignored its neighbours, would fill most sites but leaves within a second, as the further step that uses that state up takes a second or no time. Where r²SCAN+rVV10 has a by-product leave within that second, its calculated exit is the further step, and gives no range. By our own criterion the inhibitor stays where a lone molecule takes the layer's form within 100 s at 100 Pa, and then can't return to the gas within a second. A form that loses an H to a metal, or an acidic one to a bare metallic nitride's N or a metal's adsorbed O (whose hop to the metal is assumed), stays instead unless it's over 0.2 eV uphill in free energy, with that H adsorbed or gone as H₂ at 0.1 Pa, and always where we lack the H's energy. The layer is then taken to be complete, unless heat removes one of its molecules, or takes one over the top of a scission on a metal (other than a β hydrogen's), within a second, which may only thin it, and the precursor then has no rate. Nor has it where a form that wouldn't last crosses such a top, or loses one of two fragments other than H, sooner than it returns to the gas. Otherwise, where no form stays the surface is taken to be clean, though a few molecules may still break there, and where only another form does, whose layer wasn't calculated, the precursor has no rate. A layer is full by our own cut-off on what a further molecule gains, and a missing molecule's site is as it was before the inhibitor came. Further bonds, cross-links and reactions of a molecule's leftover ligands are left out, and only a few sorts of loss were searched. A form that has given off a by-product is assumed not to return, though on a hydroxylated oxide it might, by taking a neighbouring OH's proton.", "the_inhibitor's_fate": {"TiN(100)": {"r²SCAN+rVV10": ["reacts too slowly to stay", "reacts too slowly to stay", "reacts too slowly to stay"], "rev-vdW-DF2": ["reacts too slowly to stay", "reacts too slowly to stay", "reacts too slowly to stay"], "optB88-vdW": ["reacts too slowly to stay", "reacts too slowly to stay", "reacts too slowly to stay"]}, "SiO₂": {"r²SCAN+rVV10": ["stays", "stays", "is thinned by heat"], "rev-vdW-DF2": ["stays", "stays", "is thinned by heat"], "optB88-vdW": ["stays", "stays", "is thinned by heat"], "HSE06-D3(BJ)": ["stays", "stays", "is thinned by heat"], "ωB97M-V": ["stays", "stays", "is thinned by heat"]}}, "log10_of_the_precursor's_uptake_on_TiN(100)_over_that_on_SiO₂": {"without the inhibitor": {"r²SCAN+rVV10": ["-7.2 to -2.9", "-6.6 to 0.6", "-5.7 to 1.9"], "rev-vdW-DF2": ["-10.2 to -4.1", "-8.2 to -0.4", "-6.7 to 0.4"], "optB88-vdW": ["-4.9 to 0.9", "-5.7 to -1.1", "-5.6 to 0.3"], "spread": [5.3, 2.5, 1.6]}}, "at_250_C": {"the inhibitor": "By r²SCAN+rVV10, on TiN(100) the inhibitor reacts too slowly to stay, and on SiO₂ it stays. On TiN(100) the inhibitor would react in about 10^4.5 s, so a longer dose or a slightly lower barrier would leave some of it. On SiO₂ the inhibitor's own barrier is rough, as its top is no saddle. On SiO₂ heat removes a better-held molecule of the layer in very roughly 10^1 s (C₃H₉OSi* + H* → C₃H₁₀OSi, +2.2 eV), but that uses up the acidic H, and so only thins it. What that leaves can differ from the calculated gap. On SiO₂ one more molecule would still lower the free energy, by about 0.5 eV. On SiO₂ our full layer is denser than most measured trimethylsilyl layers on silica, so a real one may block far less.", "without the inhibitor": "By r²SCAN+rVV10, on TiN(100) the precursor is taken up by reacting (Ru(PhEt)(Et-chd) → Ru(PhEt)* + Et-chd*), at about 10^-3 s⁻¹. On TiN(100) that reaction may have an easier way than the one that is given, so the rate may be too low. On TiN(100) a reaction whose path wasn't found could be faster. On SiO₂ the precursor is taken up by reacting (O–H* + Ru(PhEt)(Et-chd) → O–Ru(PhEt)(Et-chd·H)*), at very roughly 10^-3 s⁻¹, or at very roughly 10^4 s⁻¹ if that product, which can fall back, is used up at once. On SiO₂ the top is approximate, so the rate is rough. On SiO₂ part of that reaction's way has no calculated top, so the rate may be too high. On SiO₂ that reaction may have an easier way than the one that is given, so the rate may be too low. Its calculated uptake is left undecided between the two by r²SCAN+rVV10 and rev-vdW-DF2, but at least tenfold faster on SiO₂ by optB88-vdW."}}}